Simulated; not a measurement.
{"property": "binding of a point defect to a dislocation", "host": "SiC", "host_structure": "4H", "dislocation": "basal 90° Shockley partial", "burgers_vector": "1/3⟨1-100⟩, 1.78 Å long", "line": "⟨11-20⟩", "glide_plane": "(0001)", "core": "C core", "form": "glide set, with the single-period reconstruction, which in r²SCAN lies 0.08 eV/Å above the lowest form found", "defect": "Cl in place of C", "series": ["Substitutes for C, and its vacancy, at the basal 90° Shockley partial (C core; single period) in 4H-SiC, by defect", "Cl in place of C at the dislocations of 4H-SiC, by dislocation"], "definition": "The defect's energy in the perfect crystal less that at its best place found at the core, each over the same cell without it, so that a positive value means attraction. The defect is defined by the atoms added and removed, and may take any shape. The main value has the Fermi level at the middle of each method's own gap, and on each side the charge that HSE06 makes stable there, among those found. The cores' own bands keep their filling.", "cell": "A periodic cell of 896 atoms, 12.3 Å long along the line, has two straight dislocations of opposite sign, joined by a ribbon of single Shockley stacking fault. Each lies 19 Å from the nearest other, and the cell was strained to cancel its mean stress, except along the line. The two cores are chemically unlike. One dislocation takes the defect.", "method": "Plane-wave PAW DFT in our DFT code, at 0 K, with no vibrations or spin–orbit coupling. Every run has a cutoff of 330 eV (the middle of its fade, and below the program's default for many elements) and Gaussian smearing of 0.01 eV. r²SCAN relaxed the structures, at its own lattice. The values in HSE06 and a dielectric-dependent r²SCAN hybrid (15.1% exact exchange, which is 1/ε∞ in r²SCAN) are single points on those. Each supercell's energy follows our DFT code's search for lower electronic states, magnetic ones included. The reference is a perfect supercell of 896 atoms with the same length along the line. Forces are under 0.02 eV/Å, at the k-point (¼, ¼, ¼). Charged cells have Kumagai and Oba's correction, with r²SCAN's static permittivity (a mean of 10.0), and the two cells are aligned by the potential at the atoms farthest from the cores. A charge counts only where our own test finds its carriers bound to the defect, and not spread through the cell or along a core. A carrier that only a hybrid's own relaxation would trap is missed.", "search": "At the core the learned potential PET-MAD made 57 relaxations, from unlike sites and from random leaps. At each charge of the main search another learned potential relaxed 37 starts. DFT relaxed 20 structures: the lowest of those and some sites picked for their strain or bonding, and at other charges its own lowest and some with a bond opened. The perfect crystal was searched likewise, with 10 in DFT.", "known_errors": "This kind of calculation missed its small check against measurements. In Si, r²SCAN binds neutral O 44% and neutral B 90% more strongly than measured, and neutral Au 53% more weakly, though measurements average over sites. A weaker check of sites, mostly against images of nitride alloys, passed with 9 of 10: in eight cases in GaN, AlN and diamond (four from one experiment) r²SCAN puts the solute on the observed side of the core, as its size alone would, and in GaN it picks the dislocation that gathers more Al, but not the one that gathers more Mg. Binding energies in other hosts, and the charge levels, are unchecked. In 15 repeats, a cell with 1.8 times the atoms changed r²SCAN's binding by 0.025 eV (3%) on average, and by up to 0.08 eV (20%) for a charged dopant in GaAs. In 5, a longer line changed it by 0.016 eV (1%) on average. In 29 random cases, two searches from different seeds, one twice as wide and neither with exchanges of atoms, gave main values within 0.05 eV in 25. For a vacancy and an interstitial in SiC they differed by 0.6 and 0.7 eV (19 and 66%). In 6 cases the energy at some charge differed by over 0.1 eV, so the other charges and the levels are less sure. On 67 bindings in 14 semiconductors, r²SCAN in VASP differed by 0.024 eV (2%) on average, and at most by 0.18 eV (43%), for Cu in InP. That leaves out five in which VASP ended in another spin state, and those in which it gave no value. In 58 tests of r²SCAN, PBEsol and RPBE on small cells, these settings gave forces within 0.5% of those at 600 eV with the default cores.", "doubts": ["Some of these results are doubtful; see the notes after them."], "charge": {"at_the_core": 1, "in_the_perfect_crystal": 3}, "binding_energy_eV": {"r²SCAN": 3.25, "HSE06": 2.83, "dielectric-dependent r²SCAN hybrid": 3.16}, "by_charge": {"+3": {"r²SCAN at the core": "not calculated", "r²SCAN in the perfect crystal": "4 Si at 2.28–2.41 Å, 0.0 μB"}, "+2": {"r²SCAN at the core": "3 Si + 1 C at 2.19–2.60 Å, 1.0 μB", "r²SCAN in the perfect crystal": "4 Si at 2.26–2.51 Å, 1.0 μB", "binding_eV": {"r²SCAN": 3.0, "HSE06": 2.9}}, "+1": {"r²SCAN at the core": "3 Si + 1 C at 2.15–2.57 Å, 0.0 μB", "r²SCAN in the perfect crystal": "4 Si at 2.25–2.62 Å, 0.0 μB", "binding_eV": {"r²SCAN": 3.82, "HSE06": 3.76}}, "0": {"r²SCAN at the core": "3 Si + 2 C at 2.18–2.71 Å, 1.0 μB", "r²SCAN in the perfect crystal": "4 Si at 2.20–2.61 Å, 1.0 μB", "binding_eV": {"r²SCAN": 4.5, "HSE06": 3.69}}, "−1": {"r²SCAN at the core": "3 Si + 2 C at 2.19–2.73 Å, 0.0 μB", "r²SCAN in the perfect crystal": "4 Si at 2.18–2.65 Å, 0.0 μB", "binding_eV": {"r²SCAN": 4.78, "HSE06": 4.24}}}, "charge_levels": {"about": "Transitions between the charges that count, in eV above the perfect crystal's valence edge, so with no shallow, hydrogen-like ones. HSE06 has only the charges that r²SCAN makes stable, or nearly so, in or near its gap, at the core or in the crystal. The core's are given only within the window in which the clean core stays neutral, as judged by the clean array's bands and by opening a bond to trap two carriers.", "r²SCAN": {"crystal's_gap": 2.61, "in_the_perfect_crystal": {"+3/+2": 1.36, "+2/+1": 1.81, "+1/0": 2.05, "0/−1": 2.45}, "window": [0.51, 2.07], "at_the_core": {"+2/+1": 0.99}, "binding_eV_with_the_Fermi_level_at_the_window's_ends": [2.14, 4.5]}, "HSE06": {"crystal's_gap": 3.14, "in_the_perfect_crystal": {"+3/+2": 1.85, "+2/+1": 2.23, "+1/0": 2.52, "0/−1": 2.86}, "window": [0.51, 2.61], "at_the_core": {"+2/+1": 1.36, "+1/−1": 2.45}, "binding_eV_with_the_Fermi_level_at_the_window's_ends": [1.56, 3.99]}}, "by_place": {"about": "r²SCAN's binding at each unlike place that it relaxed, with the charge +1 there and in the perfect crystal. The crystal has hexagonal and cubic sites, and the reference is the lower, so a place of the other sort includes their difference.", "columns": ["x from the core's middle (Å)", "y", "the clean site's volume (% over the crystal's)", "nearest atoms", "binding (eV)"], "rows": [[-3.6, 0.0, 3.4, "3 Si + 1 C at 2.15–2.57 Å", 3.82], [-1.1, -0.1, -6.0, "3 Si + 1 C at 2.12–2.52 Å", 3.72], [3.5, 0.0, 1.0, "3 Si + 1 C at 2.16–2.61 Å", 3.65], [1.0, -0.1, -7.6, "3 Si + 1 C at 2.12–2.53 Å", 3.58], [-3.6, 0.0, 3.4, "3 Si + 1 C at 2.19–2.62 Å", 3.51], [-1.4, 2.5, 6.0, "4 Si at 2.31–2.60 Å", 1.24], [5.7, 10.2, 0.0, "4 Si at 2.26–2.62 Å", 0.07, "between the dislocations"]]}, "structures_in_r²SCAN": {"about": "Of the main states. Atoms are given in Å from the guest, with z along the line, and at the core y normal to (0001). The crystal's nearest neighbours are 1.89 Å apart. A Löwdin charge depends on its basis, and suits only a comparison of the two places.", "clean_core": {"period_ang": 3.08, "in_6.16_ang_of_line": {"rings_of_3_4_5_or_7_atoms": {"5": 2, "7": 6}, "atoms_without_their_four_usual_neighbours": {"C bonded to 1 C and 3 Si": 4}}, "shortest_and_longest_bonds_ang": {"Si–C": [1.82, 1.99], "C–C": [1.72, 1.72]}, "least_and_greatest_bond_angle_deg": [96, 134]}, "at_the_core": {"ang_from_the_core's_middle": 3.6, "side": "level with its middle", "clean_site's_Voronoi_volume_percent_over_the_crystal's": 3.4, "clean_site's_neighbours": {"Si": 4}, "electron's_potential_energy_at_the_clean_site_over_the_far_atoms'_eV": -0.08, "nearest_atoms": "3 Si + 1 C at 2.15–2.57 Å", "ang_off_its_site": 0.05, "host_atoms_that_moved_over_0.3_bonds": 2, "Lowdin_charge_e": 0.15, "moment_added_to_the_cell_muB": 0.0, "charge_correction_eV": 0.07, "atoms": ["Cl 0.00 0.00 0.00", "Si -1.00 0.76 -1.74", "Si -1.04 0.77 1.87", "Si -0.32 -2.27 0.10", "C 2.10 -0.19 1.47", "Si 2.83 0.57 0.03", "C 1.43 -2.62 0.08", "C -0.64 2.56 -1.45", "C 0.03 0.02 -3.07", "C -2.72 0.06 -1.49", "C -0.65 2.56 1.63", "C -1.19 -2.52 -1.46", "C -2.73 0.06 1.63", "C -0.13 0.02 3.21", "C -1.20 -2.53 1.67", "C 2.26 2.46 0.09", "C 2.85 -0.16 -1.81", "Si 2.22 -1.95 1.66", "Si 2.32 -1.99 -1.47"]}, "in_the_perfect_crystal": {"nearest_atoms": "4 Si at 2.28–2.41 Å", "ang_off_its_site": 0.06, "host_atoms_that_moved_over_0.3_bonds": 1, "Lowdin_charge_e": 0.12, "moment_added_to_the_cell_muB": 0.0, "charge_correction_eV": 0.63, "atoms": ["Cl 0.00 0.00 0.00", "Si -1.07 0.82 1.84", "Si -1.07 0.82 -1.84", "Si 2.14 0.82 0.00", "Si 0.00 -2.41 0.00", "C 0.91 -2.49 1.57", "C 0.91 -2.49 -1.57", "C -1.82 -2.49 0.00", "C 0.00 0.06 3.10", "C 0.00 0.06 -3.10", "C 2.69 0.06 1.56", "C 2.69 0.06 -1.56", "C -2.69 0.06 1.55", "C -2.69 0.06 -1.55", "C -0.90 2.61 1.56", "C 1.80 2.61 0.00", "C -0.90 2.61 -1.56", "Si 0.00 3.21 0.00"]}}, "notes_on_the_results": {"doubts": ["With the guest replaced by C again, the dislocation relaxed up to 0.37 eV below the clean cell in r²SCAN. In every method such a fall is taken off the binding of each state whose core has changed in that way, which for the main one is 0.35 eV in r²SCAN, 0.37 eV in HSE06 and 0.37 eV in the dielectric-dependent r²SCAN hybrid. A state that is only about halfway there is unsure by the whole fall, and a level includes any difference between its two charges' falls."]}, "run_times": ["r²SCAN relaxation of the host alone in the dipole's cell, with a search for lower electronic states, in our DFT code (896 atoms): 529 s on 32 vCPUs (AMD EPYC).", "a search of a defect's sites and shapes, with the learned potential PET-MAD, 2 runs (896 atoms): 237 to 393 s each on 16 vCPUs (AMD EPYC, Intel Xeon).", "r²SCAN relaxation of the defect in the dipole's cell, with a search for lower electronic states, in our DFT code, 20 runs (896 atoms): 34 to 284 s each on one H100.", "relaxations with a learned potential, and not DFT, 11 runs (896 atoms): 7 to 19 s each on one shared H100.", "r²SCAN relaxation of the host after the guest has left, in the dipole's cell, with a search for lower electronic states, in our DFT code, 7 runs (896 atoms): 34 to 45 s each on one H100.", "HSE06 single point of the defect in the dipole's cell, with a search for lower electronic states, in our DFT code, 4 runs (896 atoms): 61 to 86 s each on one H100.", "HSE06 single point of the host alone in the dipole's cell, with a search for lower electronic states, in our DFT code (896 atoms): 61 s on one H200.", "HSE06 single point of the host after the guest has left, in the dipole's cell, with a search for lower electronic states, in our DFT code (896 atoms): 61 s on one H100.", "r²SCAN relaxation of carriers that the clean core traps, in the dipole's cell, with a search for lower electronic states, in our DFT code, 2 runs (896 atoms): 3,020 to 3,118 s each on 32 vCPUs (AMD EPYC).", "dielectric-dependent r²SCAN hybrid single point of the defect in the dipole's cell, with a search for lower electronic states, in our DFT code (896 atoms): 85 s on one H100.", "dielectric-dependent r²SCAN hybrid single point of the host alone in the dipole's cell, with a search for lower electronic states, in our DFT code (896 atoms): 83 s on one H100.", "dielectric-dependent r²SCAN hybrid single point of the host after the guest has left, in the dipole's cell, with a search for lower electronic states, in our DFT code (896 atoms): 85 s on one H100.", "r²SCAN relaxation of the host alone in the perfect supercell, with a search for lower electronic states, in our DFT code (896 atoms): 455 s on 32 vCPUs (AMD EPYC).", "r²SCAN relaxation of the defect in the perfect supercell, with a search for lower electronic states, in our DFT code, 10 runs (896 atoms): 32 to 64 s each on one H100.", "HSE06 single point of the defect in the perfect supercell, with a search for lower electronic states, in our DFT code, 5 runs (896 atoms): 61 to 65 s each on one H100.", "HSE06 single point of the host alone in the perfect supercell, with a search for lower electronic states, in our DFT code (896 atoms): 61 s on one H200.", "dielectric-dependent r²SCAN hybrid single point of the defect in the perfect supercell, with a search for lower electronic states, in our DFT code (896 atoms): 84 s on one H100.", "dielectric-dependent r²SCAN hybrid single point of the host alone in the perfect supercell, with a search for lower electronic states, in our DFT code (896 atoms): 88 s on one H100."]}